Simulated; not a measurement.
{"formula": "ZnSnP2", "space_group": "I-42d", "property": "point defect", "of": {"defect": "P vacancy"}, "method": {"name": "HSE06 supercell at one k-point, with the atoms held where r²SCAN left them after a search in PBEsol, and corrected for its size", "program": "VASP 6.6.1, with our DFT code for the band gap and the permittivities, and pydefect 0.10.1 for the correction", "known_error": "Seven anion vacancies' levels were 0.5 eV from measured ones on average."}, "notes": ["Charges from +3 to −1 were calculated, in a supercell of 48 atoms whose images lie 10.6 Å apart. There, at one mean-value k-point, away from Γ, VASP relaxed twelve defect structures with PBEsol, and then, with r²SCAN, the best at each charge that the defect held. A relaxation stops, often at its first step in the second functional, once it is predicted to gain under 4 meV more in the first or 8 meV in the second, and that gain is counted. One that runs out of steps may have up to 50 meV left. The size correction (after Kumagai and Oba) uses a static permittivity of 12.7 to 13.0 by axis.", "The remaining notes are on the crystal's structure and ground state.", "The gap in r²SCAN is typically 20 to 30% too narrow, by our tests."], "values": {"host_band_gap_eV": 1.67, "stable_charges": [1, 0, -1], "transition_levels": [{"charges": "+1/0", "above_valence_band_eV": 0.59, "below_conduction_band_eV": 1.09}, {"charges": "0/-1", "above_valence_band_eV": 0.97, "below_conduction_band_eV": 0.7}]}, "structure": {"cell": {"a": 5.65, "c": 11.325}, "sites": [["Zn", "4a", 0, 0, 0], ["Sn", "4b", 0, 0, 0.5], ["P", "8d", 0.2283, 0.25, 0.125]], "relaxed_in": "r²SCAN", "starting_structure": "a calculated one from the Materials Project"}, "ground_state": {"method": "r²SCAN", "program": "our DFT code", "energy_above_hull_meV_per_atom": 0, "magnetic_order": "none"}, "notes_on_the_results": {"notes": ["VASP then ran HSE06 on three of the defect's structures and on the perfect cell, with the atoms held. Those are the states that were stable in r²SCAN or might become so, and the hybrid hasn't tested any other charge. The valence-band top is the perfect cell's highest level, moved by r²SCAN's step from its k-point to the true top, and the gap of 1.7 eV is HSE06's by our DFT code. These values leave out spin–orbit coupling, which narrows the ground state's gap by 0.02 eV.", "As the Fermi level rises through the gap, the defect's charge goes from +1 to 0, then −1. (+1/0) lies 0.59 eV above the valence-band top and 1.09 eV below the conduction-band bottom. (0/−1) lies 0.97 eV above the valence-band top and 0.70 eV below the conduction-band bottom.", "Counting from the valence-band top, the study from r²SCAN's energies, in the same gap, has (+1/0) at 0.50 eV; (0/−1) at 0.93 eV.", "At a charge of +1, its 2 nearest Zn (at first 2.38 Å away) move about 0.45 Å outwards, and its 2 nearest Sn (at first 2.52 Å away) move about 0.25 Å inwards. At a charge of 0, with one unpaired electron and 51% of the atoms' spin on two Sn, its 2 nearest Zn (at first 2.38 Å away) move about 0.4 Å outwards, and its 2 nearest Sn (at first 2.52 Å away) move about 0.35 Å inwards. At a charge of −1, its 2 nearest Zn (at first 2.38 Å away) move about 0.35 Å outwards, and its 2 nearest Sn (at first 2.52 Å away) move about 0.4 Å inwards."]}, "run_times": {"this_property": ["Our DFT code, r²SCAN single point (8 atoms, 75 k-points): 4 s on 4 vCPUs (AMD EPYC 9R45).", "Our DFT code, HSE06 single point with band energies (8 atoms, 75 k-points, bands at 2 k-points): 29 s on 16 vCPUs (AMD EPYC).", "Our DFT code, r²SCAN single point with band energies (8 atoms, 5×5×5 k-mesh, bands at 4 k-points): 10 s on 4 vCPUs (AMD EPYC).", "Our DFT code, r²SCAN DFPT Γ-point phonons, permittivity and Born charges with their ground state (8 atoms, 147 k-points, 8×8×8 k-mesh for the density and further k-points of its own for the field's response): 30 s on 16 vCPUs (AMD EPYC).", "pydefect, finite-size charge corrections, 13 runs: 2 s each on 4 vCPUs, summing to 26 s.", "Its runs, timed or not, include those on the perfect crystal, and the semilocal search for the defect's structures."]}}